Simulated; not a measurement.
{"formula": "CuMg30FeO32", "space_group": "P4/mmm", "property": "a calculation that gave no result", "of": {"calculation": "an absorption spectrum", "settings": {"gap": "HSE06", "wavelength": 589, "thickness": 500}}, "method": {"name": "an absorption spectrum, for the crystal as relaxed in r²SCAN+U (U = 2.5 eV on Fe)", "program": "dft"}, "notes": ["The remaining notes are on the crystal's structure and ground state.", "r²SCAN binds monovalent Cu in oxides too weakly against divalent Cu and the metal, by about 0.1 eV for each Cu atom in our test against measurement. So it makes Cu₂O unstable against CuO and Cu, though the real one is stable.", "r²SCAN+U can choose the wrong magnetic order, or give one to a crystal that really has none."], "caution": "The crystal's structure or ground state is in some doubt; see the notes after the results.", "structure": {"cell": {"a": 8.408, "c": 8.449}, "sites": [["Cu", "1a", 0, 0, 0], ["Mg", "1c", 0.5, 0.5, 0], ["Mg", "1d", 0.5, 0.5, 0.5], ["Mg", "2e", 0, 0.5, 0.5], ["Mg", "2f", 0, 0.5, 0], ["Mg", "4j", 0.2494, 0.2494, 0], ["Mg", "4k", 0.2497, 0.2497, 0.5], ["Mg", "8s", 0.2495, 0, 0.251], ["Mg", "8t", 0.2499, 0.5, 0.2502], ["Fe", "1b", 0, 0, 0.5], ["O", "2g", 0, 0, 0.2618], ["O", "2h", 0.5, 0.5, 0.249], ["O", "4i", 0, 0.5, 0.2473], ["O", "4l", 0.247, 0, 0], ["O", "4m", 0.2588, 0, 0.5], ["O", "4n", 0.2492, 0.5, 0], ["O", "4o", 0.2511, 0.5, 0.5], ["O", "8r", 0.2495, 0.2495, 0.2495]], "relaxed_in": "r²SCAN+U (U = 2.5 eV on Fe)", "starting_structure": "a calculated one from the Materials Project"}, "ground_state": {"method": "r²SCAN+U", "program": "dft", "energy_above_hull_meV_per_atom": 20, "magnetic_order": "ferromagnetic", "kind_of_order_is_decided_in_this_method": false}, "notes_on_the_results": {"notes": ["The electrons settled in another state when the spectrum was calculated.", "The remaining notes are on the crystal's structure and ground state.", "The magnetic order is undecided, since the lowest states are too close to rank with confidence.", "The crystal has moments on Cu, which has no U, and in our tests on such compounds so narrow a gap in r²SCAN+U was typically a seventh of HSE06's."]}, "run_times": {"this_calculation": ["HSE06 single point with band energies (64 atoms, 8 k-points, bands at 3 k-points, spin-polarised): 89 s on 32 vCPUs (Intel Xeon).", "r²SCAN+U single point with independent-particle optics (64 atoms, 96 k-points, 48-point k-mesh for the optics, 420 bands, k·p interpolation between the k-points, spin-polarised): 2.0 min on 16 vCPUs (AMD EPYC).", "Together these used 79 vCPU-minutes."]}}